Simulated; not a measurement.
{"formula": "Ca6Al7O16", "space_group": "I-43d", "property": "vacancy", "of": {"defect": "O vacancy", "site": ["O", "16c", 0.0661, 0.0661, 0.0661], "charge": 0}, "method": {"name": "r²SCAN supercell, relaxed in a fixed cell", "program": "dft", "known_error": "In 25 pure metals the vacancy's energy was 0.3 eV from the measured one on average and up to 1.1 eV off, and O's in twelve oxides 0.8 eV and up to 1.9; no alloy or metallic compound was checked, and of magnetic compounds only two oxides, whose O vacancies were 0.3 and 0.9 eV too high."}, "notes": ["It is in a supercell of 58 atoms that repeats every 10.4 Å.", "Its cell was run without spin, so no moment was looked for.", "In the compound the chemical potential of O is at most its element's, and wherever it is lower, the vacancy costs less by as much.", "An element's sites are numbered in the order in which the structure lists them."], "structure": {"cell": {"a": 11.996}, "sites": [["Ca", "24d", 0.1119, 0, 0.25], ["Al", "12a", 0.375, 0, 0.25], ["Al", "16c", 0.233, 0.233, 0.233], ["O", "16c", 0.0661, 0.0661, 0.0661], ["O", "48e", 0.0353, 0.0558, 0.65]], "relaxed_in": "r²SCAN", "starting_structure": "a calculated one from the Materials Project"}, "values": {"formation_energy_with_its_atom_put_in_its_element_eV": 6.34, "the_same_with_no_atom_moved_eV": 6.57, "element_as": "O₂ molecules", "change_of_net_moment_muB": null}, "ground_state": {"method": "r²SCAN", "program": "dft", "energy_above_hull_meV_per_atom": 0, "magnetic_order": "none"}, "notes_on_the_results": {"notes": ["Of the sites that DFT relaxed, the cheapest is O1.", "Relaxing moves the nearest atom, Al, by 0.12 Å inwards.", "A learned potential (PET-OMat) gave DFT its first guesses, and found no other low minimum by pushing the atoms around this vacancy. Also relaxed: O2, 0.32 eV higher (its largest move is Al's 0.24 Å and its shortest new contact is Al–Al at 2.87 Å).", "The remaining notes are on the crystal's structure and ground state.", "The ground state's Fermi level lies about 0.9 eV above a gap of about 4.0 eV, with 2 electrons between them for every 58 atoms."]}, "run_times": {"this_property": ["The learned potential PET-OMat, relaxations of a supercell with a vacancy (57 atoms, 2 defect positions): 54 s on 16 vCPUs (AMD EPYC).", "r²SCAN relaxation in a fixed cell, 3 runs (3×3×3 k-mesh): from 21 s (58 atoms, 4 steps) to 47 s (57 atoms, 5 steps) on 16 vCPUs (AMD EPYC), summing to 93 s.", "r²SCAN single point, 4 runs: from 14 s (57 atoms, 3×3×3 k-mesh) to 78 s (57 atoms, 6×6×6 k-mesh) on 16 vCPUs (AMD EPYC), summing to 2.6 min.", "r²SCAN single point (58 atoms, 3×3×3 k-mesh): 25 s on 4 vCPUs (AMD EPYC).", "Together these used 83 vCPU-minutes.", "Its runs, timed or not, include those on the perfect crystal, but not any shared ones behind its element's energy."]}}